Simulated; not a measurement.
{"formula": "CaPdGe", "space_group": "Pnma", "property": "electric field gradients and quadrupole couplings", "method": {"name": "r²SCAN", "program": "our DFT code", "known_error": "In our tests on 74 crystals, 83 quadrupole couplings of various elements lay typically 10% from the measured ones, and within 25% four times in five, though small ones can be far off."}, "notes": ["The gradients are for atoms at rest. Vzz is the tensor's principal value of largest size. A coupling is the size of eQVzz/h, for the isotope's tabulated quadrupole moment Q (Stone, IAEA, INDC(NDS)-0833, 2021).", "The gradient at Pd is what is left of large parts that cancel. In our repeats of gradients over 0.3 × 10²¹ V/m² that passed our other checks, our DFT code's and VASP's sizes differed by over a quarter at 3 of 36 sites of Pd and 12 of 55 of Pt."], "caution": "Some of these results are doubtful; see the notes after them.", "values": {"sites": {"Ca": {"Vzz_1e21_V_per_m2": 0.6, "asymmetry": 0.27, "Vzz_axis": "along c", "isotope": "43Ca", "quadrupole_coupling_size_MHz": 0.594, "highest_NQR_line_MHz": 0.126}, "Pd": {"Vzz_1e21_V_per_m2": 6.9, "asymmetry": 0.32, "isotope": "105Pd", "quadrupole_coupling_size_MHz": 110, "highest_NQR_line_MHz": 32.4}, "Ge": {"Vzz_1e21_V_per_m2": 8.11, "asymmetry": 0.03, "isotope": "73Ge", "quadrupole_coupling_size_MHz": 38.5, "highest_NQR_line_MHz": 6.41}}}, "structure": {"cell": {"a": 7.17, "b": 4.45, "c": 7.458}, "sites": [["Ca", "4c", 0.0077, 0.25, 0.1979], ["Pd", "4c", 0.3097, 0.25, 0.9116], ["Ge", "4c", 0.1866, 0.25, 0.5856]], "relaxed_in": "r²SCAN", "starting_structure": "a calculated one from the Open Quantum Materials Database"}, "ground_state": {"method": "r²SCAN", "program": "our DFT code", "energy_above_hull_meV_per_atom": 27, "magnetic_order": "none"}, "notes_on_the_results": {"notes": ["At Pd and Ge, a coarser mesh of k-points may change the gradient by up to a quarter, or by 0.04 × 10²¹ V/m² where it is small.", "The remaining notes are on the crystal's structure and ground state.", "The crystal lies 27 meV per atom above another structure of this formula, one from OQMD in space group Imm2."]}, "run_times": {"this_property": ["Our DFT code, r²SCAN single point with electric field gradients, 2 runs (12 atoms): 17 s (400 k-points) and 25 s (792 k-points) on 16 vCPUs (Intel Xeon)."]}}